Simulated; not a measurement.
{"formula": "Y2Ni3Ge", "space_group": "R-3m", "property": "optical response and colour of a metal", "method": {"name": "r²SCAN", "program": "dft", "known_error": "In our tests on 21 metals, its reflectance near 633 nm missed the measured one by 4 percentage points in the median, but by 19 to 28 in copper, TiN and AuAl₂, and in an earlier test by 38 in VN."}, "notes": ["The spectrum is that of independent particles, without local fields or spin–orbit coupling. The free electrons' damping isn't calculated, but taken as 0.1 eV. The transitions between bands are smeared by 0.1 eV, and their lifetimes, which would smooth peaks and dips, are left out.", "A reflectance is a flat surface's at normal incidence, and the colour is that of its mirror reflection in daylight. They and ε are means over polarisations. The film is free-standing and has that mean ε, and the sunlight is AM1.5G. The sphere is far smaller than the wavelength, and a value for a range is a mean over photon energy.", "The lowest plasmon is taken as the first energy at which ε₁ rises through zero with an ε₂ under 2, or under 5 if that zero is sharp. The strongest peak of energy loss can lie far higher. Over 8 eV ε₁ often grazes zero, so the plasmon can be many eV wide, and another zero could have counted. Its energy hasn't been tested against measurement."], "structure": {"cell": {"a": 5.197, "c": 12.239}, "sites": [["Y", "6c", 0, 0, 0.3774], ["Ni", "9d", 0.5, 0, 0.5], ["Ge", "3a", 0, 0, 0]], "relaxed_in": "r²SCAN", "starting_structure": "a calculated one from the Open Quantum Materials Database"}, "values": {"unscreened_plasma_energy_of_free_electrons_eV": 4.35, "least_unscreened_plasma_energy_over_polarisations_eV": 3.78, "polarisation_of_plasmon_and_onset": "along c", "lowest_plasmon_eV": 15.69, "interband_onset_eV": null, "reflectance_percent": {"450 nm": 46, "550 nm": 47, "633 nm": 58, "650 nm": 60}, "permittivity_at_633_nm": {"ε1": -5.3, "ε2": 14}, "interband_ε2": {"0.5 eV": 73, "0.75 eV": 64, "1 eV": 29, "1.25 eV": 27, "1.5 eV": 23, "2 eV": 13, "3 eV": 13, "5 eV": 6.8}, "plasmonic_quality_−ε1/ε2_at_633_nm": 0.37, "colour_CIELAB": {"L*": 75, "a*": 5, "b*": 2, "C*": 6}, "sunlight_absorbed_by_an_opaque_piece_percent": 39, "daylight_through_a_10_nm_film_percent": 33, "width_of_hyperbolic_range_eV": 0.0, "absorption_of_a_small_sphere_in_water_um2_per_um3": {"400 to 700 nm": 19, "700 to 1350 nm": 4.8}, "mean_interband_ε2_from_800_to_2500_nm": 41}, "ground_state": {"method": "r²SCAN", "program": "dft", "energy_above_hull_meV_per_atom": 102, "magnetic_order": "none"}, "notes_on_the_results": {"notes": ["The free electrons' plasma energy is 4.35 eV (3.8 across c and 5.3 along c). The plasmon is given for light polarised along c, where the crystal conducts best. That polarisation's ε₁ first rises through zero at 2.21 eV, but with an ε₂ of 8.8 that is too damped to count as a plasmon. The lowest zero that is sharp, or has little loss, is the plasmon at 15.69 eV.", "For light polarised along c, the ε₂ of the transitions between bands is already over 1 at 0.3 eV, the lowest energy that is looked at, so no onset is given. A clear window, in which it stays under 1 just above the plasmon, is looked for only where the plasmon lies under 5 eV.", "At 633 nm, depending on the polarisation, it reflects 57% across c and 60% along c, a contrast of 3 points.", "The absorption of a small sphere of it in water has no strong, clear peak between 0.5 and 5 eV, but rises to 75 μm² per μm³ by 5 eV. The sphere's plasmon needs ε₁ near −3.5 and a small ε₂.", "From 5.85 eV to 6.37 eV, ε₁ is negative for one polarisation and positive for another, and that is the widest of several such stretches. But to count as hyperbolic it has to be larger in size than ε₂ in both, and no such range is 0.05 eV wide. Within that stretch it comes nearest at 5.96 eV, where ε is 0.45 + 5.7i across c and −2.1 + 5.8i along c."]}, "run_times": {"this_property": ["r²SCAN single point with independent-particle optics (6 atoms, 676 k-points, 338-point k-mesh for the optics, 102 bands, k·p interpolation between the k-points): 88 s on 4 vCPUs (Intel Xeon)."]}}